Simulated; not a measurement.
{"formula": "Cu6AuGe", "space_group": "P-6m2", "property": "Bader charges", "method": {"name": "r²SCAN, with Bader's analysis of the density", "program": "our DFT code", "known_error": "In our tests on over 100 crystals, our DFT code's and VASP's mean charges of an element differed by 0.01 e in the median, and by about 0.3 e at most, in perchlorates, where our DFT code's match a calculation with all the electrons."}, "notes": ["A Bader charge is not an oxidation state: in a salt it's usually smaller, and in an alloy it also counts how the atoms share the space.", "Our own script averages the atoms' charges, and gives any maximum of the density on a bond between two like atoms of a non-metal or metalloid to those atoms.", "Electrons between the atoms, as in an electride, count as an atom's unless the density has a maximum there.", "The values leave out spin–orbit coupling."], "values": {"mean_charges_e": {"Cu": 0.12, "Au": -0.6, "Ge": -0.09}, "mean_basin_volumes_Å3": {"Cu": 11.4, "Au": 18.0, "Ge": 15.4}}, "structure": {"cell": {"a": 5.254, "c": 4.263}, "sites": [["Cu", "3j", 0.5016, 0.4984, 0], ["Cu", "3k", 0.827, 0.173, 0.5], ["Au", "1a", 0, 0, 0], ["Ge", "1d", "1/3", "2/3", 0.5]], "relaxed_in": "r²SCAN", "starting_structure": "a calculated one from the Alexandria database"}, "ground_state": {"method": "r²SCAN", "program": "our DFT code", "energy_above_hull_meV_per_atom": 13, "magnetic_order": "none"}, "run_times": {"this_property": ["Our DFT code, r²SCAN single point with Bader charges (8 atoms, 1,200 k-points): 34 s on 4 vCPUs (AMD EPYC)."]}}